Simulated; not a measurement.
{"formula": "CaV2Ga4", "space_group": "I4/mmm", "property": "electric field gradients and quadrupole couplings", "method": {"name": "r²SCAN", "program": "dft", "known_error": "In our tests on 74 crystals, none a known magnet or with a U, 83 quadrupole couplings lay typically 10% from the measured ones, but small ones can be far off, and in four salts with nearly degenerate d orbitals Fe's Mössbauer splittings were mostly 1.6 to 3 times too large."}, "notes": ["The gradients are for atoms at rest. Vzz is the tensor's principal value of largest size. A coupling is the size of eQVzz/h, for the isotope's tabulated quadrupole moment Q (Stone, IAEA, INDC(NDS)-0833, 2021).", "The gradients are those of the magnetic state, whose order, uneven filling of the orbitals or slight distortion can give a site a gradient or an asymmetry that the structure's symmetry forbids. Where it makes a site's atoms differ, the largest is given. An NQR line leaves out the hyperfine field of that order, which would split it.", "The remaining notes are on the crystal's structure and ground state.", "r²SCAN can give a metal moments that are too large, or that the real one lacks, and can choose the wrong order."], "caution": "Some of these results are doubtful; see the notes after them.", "structure": {"cell": {"a": 6.657, "c": 5.314}, "sites": [["Ca", "2a", 0, 0, 0], ["V", "4d", 0, 0.5, 0.25], ["Ga", "8h", 0.303, 0.303, 0]], "relaxed_in": "r²SCAN", "starting_structure": "a calculated one, made by putting other elements into a structure from the Materials Project or the Crystallography Open Database and relaxing it with the learned potential PET-OMat"}, "values": {"sites": {"Ca": {"Vzz_1e21_V_per_m2": 1.59, "asymmetry": 0.0, "isotope": "43Ca", "quadrupole_coupling_size_MHz": 1.57, "highest_NQR_line_MHz": 0.335}, "V": {"Vzz_1e21_V_per_m2": -4.33, "asymmetry": 0.0, "isotope": "51V", "quadrupole_coupling_size_MHz": 5.44, "highest_NQR_line_MHz": 1.17}, "Ga": {"Vzz_1e21_V_per_m2": -7.57, "asymmetry": 0.45, "Vzz_axis": "at right angles to c", "isotope": "69Ga", "quadrupole_coupling_size_MHz": 31.3, "highest_NQR_line_MHz": 16.2}}}, "ground_state": {"method": "r²SCAN", "program": "dft", "energy_above_hull_meV_per_atom": 0, "magnetic_order": "antiferromagnetic"}, "notes_on_the_results": {"notes": ["By Löwdin's projections, Ga's p orbital along the axis of Vzz holds 0.90 electrons, and the two across it 0.74 each on average. These counts move charge from anions to cations, so they compare only between sites with like neighbours, and to about 0.03 electron. In our tests an imbalance of under 0.2 electron followed the gradient poorly.", "At Ca and V, a coarser mesh of k-points may change the gradient by up to a quarter, or by 0.04 × 10²¹ V/m² where it is small."]}, "run_times": {"this_property": ["r²SCAN single point with electric field gradients, 2 runs (14 atoms, spin-polarised): 16 s (384 k-points) and 24 s (768 k-points) on 16 vCPUs (AMD EPYC).", "r²SCAN single point (14 atoms, 384 k-points, spin-polarised): 21 s on 16 vCPUs (AMD EPYC).", "Together these used 16 vCPU-minutes."]}}